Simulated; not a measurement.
{"formula": "Cr4AlB6", "space_group": "Cmmm", "property": "shifts of the vibrations at Γ with pressure", "method": {"name": "harmonic modes at Γ, from force constants by displacements in r²SCAN, in cells with 2% less and more volume, with the shape and atoms relaxed, in the same magnetic order", "program": "The DFT code, with our own scripts for the modes and their slopes", "known_error": "In our only test on a metal, Sb, the slope was nearly twice the measured one, while in 14 insulators without moments, half of 62 measured slopes, all under 10 cm⁻¹ per GPa, were met within 0.4."}, "notes": ["A Grüneisen parameter is −d ln ν/d ln V, and a slope is that times the frequency over the bulk modulus, both at zero pressure and 0 K.", "In our tests, two codes' Grüneisen parameters differed by up to 0.15 for lines above 170 cm⁻¹, and mostly by up to 0.4 for those from 90 to 150, and none under 90 was compared. For a line near 90 cm⁻¹ that pressure softens fast, they were −5.9 and −4.4.", "In our tests on 20 non-magnetic metals in r²SCAN, 1.5 times the k-points along each axis changed the highest line's Grüneisen parameter by 3% or less in 18, and by 10 and 14% in the other two.", "The k-points can move a metal's low modes far: in our tests a denser mesh raised one by half in one metal, and made a large imaginary one real in another.", "The remaining notes are on the crystal's structure and ground state.", "r²SCAN can give a metal moments that are too large, or that the real one lacks, and can choose the wrong order."], "caution": "Some of these results are doubtful; see the notes after them.", "structure": {"cell": {"a": 2.949, "b": 21.139, "c": 2.996}, "sites": [["Cr", "4i", 0, 0.0764, 0], ["Cr", "4i", 0, 0.3123, 0], ["Al", "2c", 0.5, 0, 0.5], ["B", "4j", 0, 0.1484, 0.5], ["B", "4j", 0, 0.2298, 0.5], ["B", "4j", 0, 0.3951, 0.5]], "relaxed_in": "r²SCAN", "starting_structure": "a calculated one from the Materials Cloud three-dimensional crystals database, as copied in the data set Massive Atomic Diversity"}, "values": {"highest_mode_slope_cm-1_per_GPa": 5.4, "highest_mode_gruneisen_parameter": 1.29, "least_gruneisen_parameter_of_modes_from_50_cm-1": 0.93, "modes": [{"frequency_cm-1": 150, "symmetry": "B3g", "allowed_in": "Raman", "gruneisen_parameter": 1.6, "slope_cm-1_per_GPa": 1.1, "kinetic_energy_and_motion": "Cr 82%, B 18%"}, {"frequency_cm-1": 158, "symmetry": "B1g", "allowed_in": "Raman", "gruneisen_parameter": 1.2, "slope_cm-1_per_GPa": 0.9, "kinetic_energy_and_motion": "Cr 85%, B 15%"}, {"frequency_cm-1": 187, "symmetry": "B1u", "allowed_in": "infrared", "gruneisen_parameter": 1.54, "slope_cm-1_per_GPa": 1.3, "kinetic_energy_and_motion": "Cr 65%, Al 27%"}, {"frequency_cm-1": 203, "symmetry": "B3u", "allowed_in": "infrared", "gruneisen_parameter": 1.34, "slope_cm-1_per_GPa": 1.2, "kinetic_energy_and_motion": "Cr 55%, Al 37%"}, {"frequency_cm-1": 230, "symmetry": "Ag", "allowed_in": "Raman", "gruneisen_parameter": 1.36, "slope_cm-1_per_GPa": 1.4, "kinetic_energy_and_motion": "Cr 94%"}, {"frequency_cm-1": 258, "symmetry": "B3g", "allowed_in": "Raman", "gruneisen_parameter": 1.65, "slope_cm-1_per_GPa": 1.9, "kinetic_energy_and_motion": "Cr 98%"}, {"frequency_cm-1": 271, "symmetry": "B1g", "allowed_in": "Raman", "gruneisen_parameter": 1.57, "slope_cm-1_per_GPa": 1.9, "kinetic_energy_and_motion": "Cr 99%"}, {"frequency_cm-1": 274, "symmetry": "B2u", "allowed_in": "infrared", "gruneisen_parameter": 1.58, "slope_cm-1_per_GPa": 1.9, "kinetic_energy_and_motion": "Cr 91%"}, {"frequency_cm-1": 281, "symmetry": "B3u", "allowed_in": "infrared", "gruneisen_parameter": 1.81, "slope_cm-1_per_GPa": 2.2, "kinetic_energy_and_motion": "Al 54%, Cr 43%"}, {"frequency_cm-1": 282, "symmetry": "B1u", "allowed_in": "infrared", "gruneisen_parameter": 1.72, "slope_cm-1_per_GPa": 2.1, "kinetic_energy_and_motion": "Al 64%, Cr 32%"}, {"frequency_cm-1": 312, "symmetry": "Ag", "allowed_in": "Raman", "gruneisen_parameter": 1.31, "slope_cm-1_per_GPa": 1.8, "kinetic_energy_and_motion": "Cr 99%"}, {"frequency_cm-1": 390, "symmetry": "B2u", "allowed_in": "infrared", "gruneisen_parameter": 1.62, "slope_cm-1_per_GPa": 2.8, "kinetic_energy_and_motion": "Al 61%, Cr 28%"}, {"frequency_cm-1": 454, "symmetry": "B1u", "allowed_in": "infrared", "gruneisen_parameter": 1.61, "slope_cm-1_per_GPa": 3.2, "kinetic_energy_and_motion": "B 85%"}, {"frequency_cm-1": 475, "symmetry": "B3u", "allowed_in": "infrared", "gruneisen_parameter": 1.45, "slope_cm-1_per_GPa": 3.0, "kinetic_energy_and_motion": "B 75%, Cr 25%"}, {"frequency_cm-1": 489, "symmetry": "B1g", "allowed_in": "Raman", "gruneisen_parameter": 1.39, "slope_cm-1_per_GPa": 3.0, "kinetic_energy_and_motion": "B 85%, Cr 15%"}, {"frequency_cm-1": 499, "symmetry": "B3g", "allowed_in": "Raman", "gruneisen_parameter": 1.36, "slope_cm-1_per_GPa": 3.0, "kinetic_energy_and_motion": "B 94%"}, {"frequency_cm-1": 506, "symmetry": "B1u", "allowed_in": "infrared", "gruneisen_parameter": 1.5, "slope_cm-1_per_GPa": 3.4, "kinetic_energy_and_motion": "B 88%"}, {"frequency_cm-1": 508, "symmetry": "B3u", "allowed_in": "infrared", "gruneisen_parameter": 1.1, "slope_cm-1_per_GPa": 2.5, "kinetic_energy_and_motion": "B 93%"}, {"frequency_cm-1": 522, "symmetry": "B3g", "allowed_in": "Raman", "gruneisen_parameter": 1.07, "slope_cm-1_per_GPa": 2.5, "kinetic_energy_and_motion": "B 93%"}, {"frequency_cm-1": 523, "symmetry": "B2u", "allowed_in": "infrared", "gruneisen_parameter": 1.36, "slope_cm-1_per_GPa": 3.1, "kinetic_energy_and_motion": "B 77%"}, {"frequency_cm-1": 565, "symmetry": "B1u", "allowed_in": "infrared", "gruneisen_parameter": 1.06, "slope_cm-1_per_GPa": 2.6, "kinetic_energy_and_motion": "B 93%"}, {"frequency_cm-1": 566, "symmetry": "B3g", "allowed_in": "Raman", "gruneisen_parameter": 1.05, "slope_cm-1_per_GPa": 2.6, "kinetic_energy_and_motion": "B 93%"}, {"frequency_cm-1": 601, "symmetry": "Ag", "allowed_in": "Raman", "gruneisen_parameter": 1.15, "slope_cm-1_per_GPa": 3.0, "kinetic_energy_and_motion": "B 94%"}, {"frequency_cm-1": 694, "symmetry": "B2u", "allowed_in": "infrared", "gruneisen_parameter": 1.34, "slope_cm-1_per_GPa": 4.1, "kinetic_energy_and_motion": "B 90%"}, {"frequency_cm-1": 759, "symmetry": "Ag", "allowed_in": "Raman", "gruneisen_parameter": 0.93, "slope_cm-1_per_GPa": 3.1, "kinetic_energy_and_motion": "B 99%; stretches B–B"}, {"frequency_cm-1": 888, "symmetry": "B2u", "allowed_in": "infrared", "gruneisen_parameter": 1.34, "slope_cm-1_per_GPa": 5.2, "kinetic_energy_and_motion": "B 99%; stretches B–B"}, {"frequency_cm-1": 896, "symmetry": "B1g", "allowed_in": "Raman", "gruneisen_parameter": 1.21, "slope_cm-1_per_GPa": 4.8, "kinetic_energy_and_motion": "B 99%; stretches B–B"}, {"frequency_cm-1": 897, "symmetry": "B3u", "allowed_in": "infrared", "gruneisen_parameter": 1.18, "slope_cm-1_per_GPa": 4.7, "kinetic_energy_and_motion": "B 99%; stretches B–B"}, {"frequency_cm-1": 927, "symmetry": "Ag", "allowed_in": "Raman", "gruneisen_parameter": 1.29, "slope_cm-1_per_GPa": 5.3, "kinetic_energy_and_motion": "B 100%; stretches B–B"}, {"frequency_cm-1": 953, "symmetry": "B1g", "allowed_in": "Raman", "gruneisen_parameter": 1.29, "slope_cm-1_per_GPa": 5.4, "kinetic_energy_and_motion": "B 100%; stretches B–B"}], "bulk_modulus_GPa": 227, "percent_change_of_axes_for_1_percent_of_volume": {"a": 0.28, "b": 0.31, "c": 0.41}}, "ground_state": {"method": "r²SCAN", "program": "dft", "energy_above_hull_meV_per_atom": 0, "magnetic_order": "ferrimagnetic"}, "notes_on_the_results": {"notes": ["If it's really a metal, free electrons largely hide the infrared lines.", "A separate calculation of its harmonic spectrum, by frozen waves, found no imaginary mode at its own wavevectors."]}, "run_times": {"this_property": ["r²SCAN relaxation in a fixed cell, 6 runs (11 atoms, 1,040 k-points, spin-polarised): from 18 s (2 steps) to 54 s (3 steps) on 16 vCPUs (AMD EPYC), summing to 2.9 min.", "r²SCAN finite-difference Γ-point phonons with their ground state, 3 runs (11 atoms, 1,040 k-points, spin-polarised): 9.3 to 11 min each on 16 vCPUs (AMD EPYC), summing to 30 min.", "Together these used 8.7 vCPU-hours."]}}